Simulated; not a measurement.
{"formula": "Bi2(SO4)3", "space_group": "C2/c", "property": "orbital make-up of the electronic states", "method": {"name": "r²SCAN, with Löwdin's projections of the states", "program": "our DFT code", "known_error": "In our tests on 61 crystals, our DFT code and VASP agreed within 0.05 eV on a centre and 1 point on a share nine times in ten, but another choice of orbitals often changes a share by 10 to 60% of itself, and typically moves a centre by 0.1 eV, or by 0.3 for an early metal's d and 0.7 for a metal's p."}, "notes": ["Our DFT code projects the states on free atoms' orbitals, made orthogonal by Löwdin's method, and our own script averages over energy, so counts and shares are approximate.", "A shell's centre is the mean energy of the middle 80% of its filled states, over all its element's atoms, and its marks are the means around their 10% and 90% points. Its count includes its share of the bonds, so a formally empty shell has one too.", "What a shell has below the lowest energy that is counted, as in the 2s bands of N, O and F, is left out, so its count can be short.", "Energies are from the valence-band top, and states are counted down to −12 eV, or −17 for Bi 6s. A shell may have gaps between its marks, so its centre is a mean and needn't be a level. Weight in a distant band can pull a mark far out, and the centre too.", "The shares of the highest filled and the lowest empty state are means over any states that are degenerate with them. Those within 0.3 eV can differ, since a flatter band nearby can outweigh that state.", "The rest of the states lies in shells that aren't named, such as most elements' outer s, or in no orbital, as between the atoms.", "These states are calculated without spin–orbit coupling, which would split Bi 6p.", "The remaining notes are on the crystal's structure and ground state.", "With spin–orbit coupling a gap in r²SCAN is usually too narrow, so it needn't be nearer the real one than the gap without."], "caution": "The crystal's structure or ground state is in some doubt; see the notes after the results.", "structure": {"cell": {"a": 17.426, "b": 6.807, "c": 8.354, "beta": 101.53}, "sites": [["Bi", "8f", 0.1498, 0.1051, 0.0527], ["S", "4e", 0, 0.9295, 0.25], ["S", "8f", 0.189, 0.4088, 0.6937], ["O", "8f", 0.0214, 0.1906, 0.8993], ["O", "8f", 0.0693, 0.0559, 0.2439], ["O", "8f", 0.1425, 0.409, 0.166], ["O", "8f", 0.1517, 0.2544, 0.5847], ["O", "8f", 0.1982, 0.3522, 0.8698], ["O", "8f", 0.2285, 0.056, 0.3261]], "relaxed_in": "r²SCAN", "starting_structure": "a calculated one from the Materials Project"}, "values": {"filled_shells": {"Bi 6s": {"electrons_per_atom": 1.9, "centre_eV": -7.86, "lower_mark_eV": -10.9, "upper_mark_eV": -1.3}, "Bi 6p": {"electrons_per_atom": 1.1, "centre_eV": -5.06, "lower_mark_eV": -8.6, "upper_mark_eV": -1.7}, "S 3p": {"electrons_per_atom": 1.2, "centre_eV": -6.05, "lower_mark_eV": -7.1, "upper_mark_eV": -3.7}, "O 2p": {"electrons_per_atom": 4.9, "centre_eV": -2.84, "lower_mark_eV": -7.0, "upper_mark_eV": -0.4}}, "shares_within_0.3_eV_of_the_valence_band_top_percent": {"O 2p": 95, "Bi 6s": 3, "Bi 6p": 1, "the rest": 1}, "shares_within_0.3_eV_of_the_conduction_band_bottom_percent": {"Bi 6p": 71, "O 2p": 9, "S 3p": 3, "the rest": 16}, "shares_of_the_highest_filled_state_percent": {"O 2p": 94, "Bi 6s": 4, "the rest": 1}, "shares_of_the_lowest_empty_state_percent": {"Bi 6p": 71, "O 2p": 7, "S 3p": 3, "the rest": 19}}, "ground_state": {"method": "r²SCAN", "program": "our DFT code", "energy_above_hull_meV_per_atom": 0, "magnetic_order": "none"}, "notes_on_the_results": {"notes": ["The remaining notes are on the crystal's structure and ground state.", "Learned potentials relaxed some other structures of this formula and put them higher, and DFT didn't calculate them, so one may still be lower.", "Without spin–orbit coupling, a wide gap in r²SCAN of an oxide of Bi is typically within about 10% of the measured edge of absorption."]}, "run_times": {"this_property": ["Our DFT code, r²SCAN single point with density of states (34 atoms, 48 k-points, 567-point k-mesh for the density of states): 81 s on 16 vCPUs (AMD EPYC)."]}}